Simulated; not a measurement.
{"formula": "Mo2Cr", "space_group": "P-3m1", "property": "magnetic ground state among collinear orders", "method": {"name": "r²SCAN", "program": "dft", "known_error": "On metals of V to Ni other than oxides and halides in our tests, it told rightly whether a magnet has a net moment or is an antiferromagnet in 82 of 96, made strong magnets' net moments 14% too large on average, and gave moments to 13 of 22 that have no magnetic order. Its competing phases and elements may have used any of our builds. Put on one zero, their energies agreed within 0.13 meV per atom in nine of ten, but about one magnetic run in fifty ended in another state."}, "notes": ["The moments are spins alone, and a site's is that within a sphere whose radius is about 0.4 of its atom's shortest bond.", "r²SCAN puts the magnetic metals Cr, Fe and Co too low in energy beside many of their compounds, so one that has been made can seem unstable, most of all where that element is among its competing phases.", "Plain r²SCAN's moments in the antiferromagnetic metals that we tested were about right where the measured ones are large, but 1 to 2 μB too high where those are about 2 μB or less. Plain r²SCAN also gives moments, small or large, to many metals that have no magnetic order."], "caution": "Some of these results are doubtful; see the notes after them.", "structure": {"cell": {"a": 4.382, "c": 2.668}, "sites": [["Mo", "2d", "1/3", "2/3", 0.3431], ["Cr", "1a", 0, 0, 0]], "relaxed_in": "r²SCAN", "starting_structure": "a calculated one from the Alexandria database"}, "values": {"magnetic_order": "antiferromagnetic", "kind_of_order_is_decided_in_this_method": true, "net_moment_μB_per_formula_unit": 0.0, "site_moments_μB": {"Mo": [0.59, -0.59], "Cr": [2.22, -2.22]}, "list_of_orders": [{"order": "the ground state's order (spins opposed in all of the Cr–Cr pairs at 2.67 Å and none at 4.38 Å)", "energy_meV_per_magnetic_atom": -282}, {"order": "spins opposed in all of the Cr–Cr pairs at 2.67 Å and 2/3 at 4.38 Å", "energy_meV_per_magnetic_atom": -67}, {"order": "no moments", "energy_meV_per_magnetic_atom": 0}]}, "ground_state": {"method": "r²SCAN", "program": "dft", "energy_above_hull_meV_per_atom": 106}, "notes_on_the_results": {"notes": ["By their coarse meshes of k-points, the list's energies can be several meV off.", "Spins are opposed in all of the Cr–Cr pairs at 2.67 Å. The spins form alternating (001) layers, 2.7 Å apart.", "This is the lowest state found from 16 collinear starts. The list's distances and energies, per Cr, are from rougher runs with fewer k-points, on one structure close to the final one. With the two compared states relaxed and with the full k-points, this state lies 220 meV per Cr below the state without moments."]}}